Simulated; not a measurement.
{"formula": "Co3GeN", "space_group": "Cmcm", "property": "relaxed structure and formation energy", "method": {"name": "r²SCAN", "program": "dft", "known_error": "On magnetic metals in our tests, it missed measured formation enthalpies by 0.08 eV per atom and volumes by 2% on average. Its competing phases and elements may have used any of our builds. Put on one zero, their energies agreed within 0.13 meV per atom in nine of ten, but about one magnetic run in fifty ended in another state."}, "notes": ["A learned potential took the relaxation's first steps, and DFT finished it. No distortion of lower symmetry was looked for, except any that an order of spins or orbitals brings, so the crystal may be unstable against one.", "The hull is built from a list of measured and predicted phases of these elements, in the same method. Most of those were relaxed by a learned potential and then loosely by DFT, which in a few left the potential's cell as it was.", "In our tests the cohesive energies of 22 transition metals missed by 0.4 eV per atom on average, and a compound carries its elements' errors in proportion.", "The states at the Fermi level are averaged over about 0.1 eV.", "A label such as Co1 counts that element's sites, in the structure's order.", "Our list of phases has no other structure of this formula, so none was compared.", "r²SCAN can give a metal moments that are too large, or that the real one lacks, and can choose the wrong order.", "r²SCAN puts the magnetic metals Cr, Fe and Co too low in energy beside many of their compounds, so this crystal's energy above the hull may be too high."], "structure": {"cell": {"a": 2.738, "b": 10.195, "c": 7.367}, "sites": [["Co", "4c", 0, 0.0283, 0.25], ["Co", "8f", 0, 0.3658, 0.0293], ["Ge", "4c", 0, 0.7479, 0.25], ["N", "4a", 0, 0, 0]], "relaxed_in": "r²SCAN", "before_relaxation": {"source": "a calculated one from the Open Quantum Materials Database", "space_group": "Cmcm", "cell": {"a": 2.849, "b": 9.953, "c": 7.278}, "sites": [["Co", "4c", 0, 0.0423, 0.25], ["Co", "8f", 0, 0.3717, 0.03], ["Ge", "4c", 0, 0.7498, 0.25], ["N", "4a", 0, 0, 0]]}}, "values": {"formation_energy_eV_per_atom": 0.056, "energy_above_hull_meV_per_atom": 123, "cohesive_energy_eV_per_atom": 4.51, "band_gap_eV": 0.0, "states_at_fermi_level_per_eV_per_atom": 0.28, "unenhanced_sommerfeld_coefficient_mJ_per_K2_per_mol_of_atoms": 0.67, "density_g_per_cm3": 8.51, "volume_Å3_per_atom": 10.28, "magnetic_order": "ferrimagnetic", "kind_of_order_is_decided_in_this_method": true, "net_moment_μB_per_formula_unit": 0.0, "dimensions_of_bonding": 3, "is_polar": false, "nearest_neighbours_Å": {"Co–N": 1.86, "Co–Ge": 2.36}, "neighbours": {"Co1": "2 N at 1.86 Å (162° apart), 3 Ge (2 at 2.62 and 1 at 2.86 Å) and 10 Co (4 at 2.69, 4 at 2.70 and 2 at 2.74 Å)", "Co2": "2 N at 1.95 Å (89° apart), 3 Ge (1 at 2.36 and 2 at 2.44 Å) and 9 Co at 2.69 to 2.77 Å", "Ge": "9 Co at 2.36 to 2.86 Å and 2 Ge at 2.74 Å", "N": "6 Co (2 at 1.86 and 4 at 1.95 Å) [NCo₆ octahedron]"}, "lowest_mixture_of_other_formulas": [{"formula": "Co", "share_of_atoms": 0.55}, {"formula": "Ge3N4", "space_group": "P6_3/m", "share_of_atoms": 0.35, "formation_energy_eV_per_atom": -0.164, "structure_is_from": "the Materials Project"}, {"formula": "CoGe", "space_group": "Pnma", "share_of_atoms": 0.1, "formation_energy_eV_per_atom": -0.104, "structure_is_by_analogy": true}], "energy_above_that_mixture_meV_per_atom": 123}, "notes_on_the_results": {"notes": ["The formation energy is relative to ferromagnetic fcc Co (lower in r²SCAN than its usual form), diamond Ge and N₂ molecules.", "In its magnetic order, a distortion shifts atoms by up to 0.04 Å, which is averaged out in the structure that is given. Before that averaging, half of Co2 has 2 N at 1.91 Å and half has 2 N at 1.99 Å.", "Its electrons could fill whole bands, but these overlap the next by at least 1.31 eV."]}, "run_times": {"relaxation_and_ground_state": ["The learned potential PET-OMat, first guess at the structure, which DFT may not use (10 atoms): 8 s on 4 vCPUs (Intel Xeon).", "r²SCAN single point, 16 runs (10 atoms): from 9 s (432 k-points, light settings) to 52 s (432 k-points, spin-polarised, light settings) on 4 vCPUs (AMD EPYC), summing to 8.4 min.", "r²SCAN single point, 21 runs (spin-polarised): from 12 s (20 atoms, 216 k-points, light settings) to 36 s (10 atoms, 864 k-points) on 16 vCPUs (AMD EPYC), summing to 7.3 min.", "r²SCAN relaxation, 5 runs (10 atoms, spin-polarised): from 22 s (432 k-points, 6 steps) to 43 s (432 k-points, 8 steps) on 16 vCPUs (AMD EPYC), summing to 2.6 min.", "r²SCAN single point, 3 runs (10 atoms, spin-polarised, light settings): from 48 s (432 k-points) to 87 s (480 k-points) on 16 vCPUs (AMD EPYC), summing to 3.3 min.", "r²SCAN single point with band energies, 4 runs (10 atoms, 864 k-points, spin-polarised): from 22 s (bands at 23 k-points) to 40 s (bands at 355 k-points) on 16 vCPUs (AMD EPYC), summing to 1.8 min.", "Together these used 4.6 vCPU-hours."]}}